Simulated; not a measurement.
{"formula": "Ti3WRh2", "space_group": "P4/mmm", "property": "relaxed structure and formation energy", "method": {"name": "r²SCAN", "program": "dft", "known_error": "On alloys and other crystals with few anions or none in our tests, it missed measured formation enthalpies by 0.05 eV per atom and volumes by 1.5% on average. Its competing phases and elements may have used any of our builds. Put on one zero, their energies agreed within 0.13 meV per atom in nine of ten, but about one magnetic run in fifty ended in another state."}, "notes": ["A learned potential took the relaxation's first steps, and DFT finished it. No distortion of lower symmetry was looked for, except any that an order of spins or orbitals brings, so the crystal may be unstable against one.", "The values with spin–orbit coupling rest on a further run, with no atom moved. All the others leave it out.", "The hull is built from a list of measured and predicted phases of these elements, in the same method. Most of those were relaxed by a learned potential and then loosely by DFT, which in a few left the potential's cell as it was.", "In our tests the cohesive energies of 22 transition metals missed by 0.4 eV per atom on average, and a compound carries its elements' errors in proportion.", "The states at the Fermi level are averaged over about 0.1 eV.", "A label such as Ti1 counts that element's sites, in the structure's order.", "The formation energy is relative to ω-Ti (lower in r²SCAN than its usual form), bcc W and fcc Rh.", "Our list of phases has no other structure of this formula, so none was compared."], "values": {"formation_energy_eV_per_atom": -0.596, "energy_above_hull_meV_per_atom": 27, "cohesive_energy_eV_per_atom": 6.08, "band_gap_eV": 0.0, "states_at_fermi_level_per_eV_per_atom": 0.59, "unenhanced_sommerfeld_coefficient_mJ_per_K2_per_mol_of_atoms": 1.38, "density_g_per_cm3": 9.77, "volume_Å3_per_atom": 15.11, "magnetic_order": "none", "formation_energy_with_spin_orbit_eV_per_atom": -0.589, "band_gap_with_spin_orbit_eV": 0.0, "states_at_fermi_level_with_spin_orbit_per_eV_per_atom": 0.61, "dimensions_of_bonding": 3, "is_polar": false, "nearest_neighbours_Å": {"Ti–Rh": 2.66, "Ti–W": 2.69}, "neighbours": {"Ti1": "8 Rh at 2.66 Å and 6 Ti at 3.12 Å", "Ti2": "4 W at 2.69 Å, 4 Rh at 2.75 Å and 6 Ti (1 at 3.07 and 5 at 3.12 Å)", "W": "8 Ti at 2.69 Å, 4 W at 3.12 Å and 2 Rh at 3.18 Å", "Rh": "8 Ti (4 at 2.66 and 4 at 2.75 Å), 5 Rh (1 at 2.96 and 4 at 3.12 Å) and 1 W at 3.18 Å"}, "lowest_mixture_of_other_formulas": [{"formula": "Ti2W2Rh", "space_group": "I4/mmm", "share_of_atoms": 0.417, "formation_energy_eV_per_atom": -0.444, "structure_is_by_analogy": true}, {"formula": "TiRh", "space_group": "Cmcm", "share_of_atoms": 0.333, "formation_energy_eV_per_atom": -0.814, "structure_is_by_analogy": true}, {"formula": "Ti2Rh", "space_group": "I4/mmm", "share_of_atoms": 0.25, "formation_energy_eV_per_atom": -0.667, "structure_is_from": "the Materials Project"}], "energy_above_that_mixture_meV_per_atom": 27}, "structure": {"cell": {"a": 3.12, "c": 9.312}, "sites": [["Ti", "1a", 0, 0, 0], ["Ti", "2g", 0, 0, 0.335], ["W", "1d", 0.5, 0.5, 0.5], ["Rh", "2h", 0.5, 0.5, 0.1588]], "relaxed_in": "r²SCAN", "before_relaxation": {"source": "a calculated one from the Alexandria database", "space_group": "P4/mmm", "cell": {"a": 3.138, "c": 9.348}, "sites": [["Ti", "1a", 0, 0, 0], ["Ti", "2g", 0, 0, 0.3352], ["W", "1d", 0.5, 0.5, 0.5], ["Rh", "2h", 0.5, 0.5, 0.1589]]}}, "notes_on_the_results": {"notes": ["No lower state came from starting with parallel or opposed spins."]}, "run_times": {"relaxation_and_ground_state": ["The learned potential PET-MAD, first guess at the structure, which DFT may not use (6 atoms): 12 s on 4 vCPUs (AMD EPYC).", "r²SCAN single point, 12 runs: from 8 s (6 atoms, 384 k-points, light settings) to 28 s (12 atoms, 200 k-points, spin-polarised, light settings) on 4 vCPUs (AMD EPYC), summing to 2.8 min.", "r²SCAN relaxation (6 atoms, 392 k-points, 5 steps): 13 s on 4 vCPUs (AMD EPYC).", "r²SCAN relaxation (6 atoms, 968 k-points, 4 steps): 9 s on 16 vCPUs (AMD EPYC).", "r²SCAN single point with band energies (6 atoms, 486 k-points, bands at 234 k-points): 14 s on 4 vCPUs (AMD EPYC).", "r²SCAN single point with density of states (6 atoms, 200 k-points, 1,600-point k-mesh for the density of states): 12 s on 4 vCPUs (AMD EPYC).", "r²SCAN+SOC single point with density of states (6 atoms, 200 k-points, 1,600-point k-mesh for the density of states): 17 s on 16 vCPUs (AMD EPYC).", "Together these used 21 vCPU-minutes."]}}